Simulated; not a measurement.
{"formula": "NbCoB4", "space_group": "P6/mmm", "property": "optical response and colour of a metal", "method": {"name": "r²SCAN", "program": "dft", "known_error": "In our tests on 21 metals, its reflectance near 633 nm missed the measured one by 4 percentage points in the median, but by 19 to 28 in copper, TiN and AuAl₂, and in an earlier test by 38 in VN."}, "notes": ["The spectrum is that of independent particles, without local fields or spin–orbit coupling. The free electrons' damping isn't calculated, but taken as 0.1 eV. The transitions between bands are smeared by 0.1 eV, and their lifetimes, which would smooth peaks and dips, are left out.", "A reflectance is a flat surface's at normal incidence, and the colour is that of its mirror reflection in daylight. They and ε are means over polarisations. The film is free-standing and has that mean ε, and the sunlight is AM1.5G. The sphere is far smaller than the wavelength, and a value for a range is a mean over photon energy.", "The lowest plasmon is taken as the first energy at which ε₁ rises through zero with an ε₂ under 2, or under 5 if that zero is sharp. The strongest peak of energy loss can lie far higher. Over 8 eV ε₁ often grazes zero, so the plasmon can be many eV wide, and another zero could have counted. Its energy hasn't been tested against measurement.", "The remaining notes are on the crystal's structure and ground state.", "r²SCAN puts the magnetic metals Cr, Fe and Co too low in energy beside many of their compounds, so one that has been made can seem unstable, most of all where that element is among its competing phases."], "values": {"unscreened_plasma_energy_of_free_electrons_eV": 3.52, "least_unscreened_plasma_energy_over_polarisations_eV": 2.97, "polarisation_of_plasmon_and_onset": "along c", "lowest_plasmon_eV": 23.86, "interband_onset_eV": null, "reflectance_percent": {"450 nm": 54, "550 nm": 51, "633 nm": 55, "650 nm": 55}, "permittivity_at_633_nm": {"ε1": 1.5, "ε2": 23}, "interband_ε2": {"0.5 eV": 55, "0.75 eV": 48, "1 eV": 37, "1.25 eV": 33, "1.5 eV": 30, "2 eV": 22, "3 eV": 16, "5 eV": 8.4}, "colour_CIELAB": {"L*": 77, "a*": 3, "b*": -2, "C*": 4}, "sunlight_absorbed_by_an_opaque_piece_percent": 43, "daylight_through_a_10_nm_film_percent": 22, "width_of_hyperbolic_range_eV": 0.0, "absorption_of_a_small_sphere_in_water_um2_per_um3": {"400 to 700 nm": 13, "700 to 1350 nm": 4.3}, "mean_interband_ε2_from_800_to_2500_nm": 40}, "structure": {"cell": {"a": 3.069, "c": 5.991}, "sites": [["Nb", "1a", 0, 0, 0], ["Co", "1b", 0, 0, 0.5], ["B", "4h", "1/3", "2/3", 0.2755]], "relaxed_in": "r²SCAN", "starting_structure": "a calculated one from the Open Quantum Materials Database"}, "ground_state": {"method": "r²SCAN", "program": "dft", "energy_above_hull_meV_per_atom": 123, "magnetic_order": "none"}, "notes_on_the_results": {"notes": ["The free electrons' plasma energy is 3.52 eV (3.0 across c and 4.4 along c). The plasmon is given for light polarised along c, where the crystal conducts best. That polarisation's ε₁ first rises through zero at 1.38 eV, but with an ε₂ of 28 that is too damped to count as a plasmon. The lowest zero that is sharp, or has little loss, is the plasmon at 23.86 eV.", "Up to 8 eV, the mean ε₂ of the transitions between bands has a local peak of 13 at 7.8 eV. For light polarised along c, the ε₂ of the transitions between bands is already over 1 at 0.3 eV, the lowest energy that is looked at, so no onset is given. A clear window, in which it stays under 1 just above the plasmon, is looked for only where the plasmon lies under 5 eV.", "At 633 nm, depending on the polarisation, it reflects 54% across c and 58% along c, a contrast of 4 points.", "The absorption of a small sphere of it in water has no strong, clear peak between 0.5 and 5 eV, but rises to 42 μm² per μm³ by 5 eV. The sphere's plasmon needs ε₁ near −3.5 and a small ε₂.", "From 0.41 eV to 1.37 eV, ε₁ is negative for one polarisation and positive for another, and that is the widest of several such stretches. But to count as hyperbolic it has to be larger in size than ε₂ in both, and no such range is 0.05 eV wide. Within that stretch it comes nearest at 0.63 eV, where ε is 12 + 50i across c and −16 + 70i along c."]}, "run_times": {"this_property": ["r²SCAN single point with independent-particle optics (6 atoms, 1,568 k-points, 53 bands, k·p interpolation between the k-points): 39 s on 4 vCPUs (Intel Xeon)."]}}